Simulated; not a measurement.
{"formula": "MoAs2", "space_group": "C2/m", "property": "optical response and colour of a metal", "method": {"name": "r²SCAN", "program": "dft", "known_error": "In our tests on 21 metals, its reflectance near 633 nm missed the measured one by 4 percentage points in the median, but by 19 to 28 in copper, TiN and AuAl₂, and in an earlier test by 38 in VN."}, "notes": ["The spectrum is that of independent particles, without local fields or spin–orbit coupling. The free electrons' damping isn't calculated, but taken as 0.1 eV. The transitions between bands are smeared by 0.1 eV, and their lifetimes, which would smooth peaks and dips, are left out.", "A reflectance is a flat surface's at normal incidence, and the colour is that of its mirror reflection in daylight. They and ε are means over polarisations. The film is free-standing and has that mean ε, and the sunlight is AM1.5G. The sphere is far smaller than the wavelength, and a value for a range is a mean over photon energy.", "The lowest plasmon is taken as the first energy at which ε₁ rises through zero with an ε₂ under 2, or under 5 if that zero is sharp. The strongest peak of energy loss can lie far higher. Over 8 eV ε₁ often grazes zero, so the plasmon can be many eV wide, and another zero could have counted. Its energy hasn't been tested against measurement."], "caution": "The crystal's structure or ground state is in some doubt; see the notes after the results.", "structure": {"cell": {"a": 9.065, "b": 3.328, "c": 7.74, "beta": 119.33}, "sites": [["Mo", "4i", 0.1543, 0, 0.2022], ["As", "4i", 0.1457, 0, 0.5316], ["As", "4i", 0.4031, 0, 0.1049]], "relaxed_in": "r²SCAN", "starting_structure": "a measured one from the Crystallography Open Database"}, "values": {"unscreened_plasma_energy_of_free_electrons_eV": 2.79, "least_unscreened_plasma_energy_over_polarisations_eV": 1.93, "polarisation_of_plasmon_and_onset": "in the direction in which the crystal conducts best", "lowest_plasmon_eV": 22.15, "interband_onset_eV": null, "reflectance_percent": {"450 nm": 50, "550 nm": 45, "633 nm": 46, "650 nm": 46}, "permittivity_at_633_nm": {"ε1": 17, "ε2": 16}, "interband_ε2": {"0.5 eV": 35, "0.75 eV": 25, "1 eV": 19, "1.25 eV": 12, "1.5 eV": 15, "2 eV": 16, "3 eV": 20, "5 eV": 19}, "colour_CIELAB": {"L*": 74, "a*": 2, "b*": -3, "C*": 4}, "sunlight_absorbed_by_an_opaque_piece_percent": 52, "daylight_through_a_10_nm_film_percent": 24, "width_of_hyperbolic_range_eV": 0.0, "absorption_of_a_small_sphere_in_water_um2_per_um3": {"400 to 700 nm": 6.7, "700 to 1350 nm": 3.9}, "mean_interband_ε2_from_800_to_2500_nm": 20}, "ground_state": {"method": "r²SCAN", "program": "dft", "energy_above_hull_meV_per_atom": 0, "magnetic_order": "none"}, "notes_on_the_results": {"notes": ["The free electrons' plasma energy is 2.79 eV (3.8 nearly perpendicular to the ab plane, 2.3 at 7° from a and 1.9 along b). The plasmon is given for light polarised in the direction in which the crystal conducts best. That polarisation's ε₁ first rises through zero at 1.13 eV, but with an ε₂ of 18 that is too damped to count as a plasmon. The lowest zero that is sharp, or has little loss, is the plasmon at 22.15 eV.", "Up to 8 eV, the mean ε₂ of the transitions between bands has local peaks of 35 at 0.6 eV and 25 at 3.7 eV. For light polarised in the direction in which the crystal conducts best, the ε₂ of the transitions between bands is already over 1 at 0.3 eV, the lowest energy that is looked at, so no onset is given. A clear window, in which it stays under 1 just above the plasmon, is looked for only where the plasmon lies under 5 eV.", "At 633 nm, depending on the polarisation, the reflectance runs from 42 to 50%, a contrast of 8 points.", "Between 0.5 and 5 eV, a small sphere of it in water absorbs with its most prominent peak at 1.21 eV, where its cross-section for each volume is 4.2 μm² per μm³ and ε is 1.6 + 17i for the polarisation that absorbs most. By 5 eV that cross-section has risen further, to 29. The sphere's plasmon needs ε₁ near −3.5 and a small ε₂.", "From 0.3 eV, the lowest energy that is looked at, to 1.18 eV, ε₁ is negative for one polarisation and positive for another, and that is the widest of several such stretches. But to count as hyperbolic it has to be larger in size than ε₂ in both, and no such range is 0.05 eV wide. Within that stretch it comes nearest at 0.34 eV, where ε is −56 + 63i at 12° from c and 16 + 18i along b.", "The remaining notes are on the crystal's structure and ground state.", "The crystal's relaxation began in space group C2 with 6 atoms in the primitive cell, and ended within 0.03 Å of the higher symmetry of space group C2/m.", "Learned potentials relaxed some other structures of this formula and put them higher, and DFT didn't calculate them, so one may still be lower."]}, "run_times": {"this_property": ["r²SCAN single point with independent-particle optics (6 atoms, 675 k-points, 41 empty bands): 14 min on 4 vCPUs (AMD EPYC)."]}}